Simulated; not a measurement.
{"formula": "Ca4Ti3O10", "space_group": "Pbca", "property": "core-level shift in X-ray photoemission", "of": {"line": "Ca 2p", "reference": "calcium, in space group 225"}, "method": {"name": "r²SCAN without spin–orbit coupling, with a core electron taken out of one atom in a supercell of 272 atoms, and the valence electrons relaxed (ΔSCF). Our own script subtracts the reference crystal's result", "program": "VASP 6.6.1, with our DFT code and pydefect 0.10.1 for a charged supercell's images", "known_error": "In our tests on 16 lines of oxides with a gap, 11 shifts were 0.4 to 1.5 eV above the measured ones, by 1.1 on average, and the others, which were Ti's and those of the narrow-gap Bi₂O₂Se, were up to 0.8 below them."}, "notes": ["The hole leaves the supercell charged. The screening part includes a correction of +0.17 eV for its periodic images, with the electrons' permittivity of 5.0 to 5.1 that our DFT code gives in r²SCAN.", "Counted from the valence band's top, as the known error's measurements of such crystals are too, a shift tells as much of that top as of the atom's charge. Counted from the Fermi level, as most spectra are, the line would lie higher by up to that top's real distance from the conduction band. The top is r²SCAN's, whose error differs between kinds of state, so a small shift between two crystals with unlike tops may be the functional's.", "The sites of Ca are numbered as the structure lists them, and a value without a site is the mean over its atoms.", "A positive shift is a higher binding energy than the reference's. The initial-state part is from the level's depth in the ground state, and the screening part is positive where the hole is screened less well than in the reference. Satellites, vibrations and surfaces are left out.", "The level's depth is from the crystal's own cell, and the screening part from two runs of the supercell with the same settings, with the hole and without. There the hole's atom is a species of its own, and the others may have softer PAW files.", "The reference was calculated at its measured structure.", "The remaining notes are on the crystal's structure and ground state.", "The gap in r²SCAN is typically 20 to 30% too narrow, by our tests."], "structure": {"cell": {"a": 5.392, "b": 5.453, "c": 27.007}, "sites": [["Ca", "8c", 0.0056, 0.0391, 0.4304], ["Ca", "8c", 0.0073, 0.5408, 0.7949], ["Ti", "4a", 0, 0, 0], ["Ti", "8c", 0.0005, 0.0082, 0.8578], ["O", "8c", 0.0644, 0.5193, 0.2877], ["O", "8c", 0.0736, 0.5175, 0.5704], ["O", "8c", 0.2104, 0.7125, 0.1512], ["O", "8c", 0.2107, 0.7081, 0.8692], ["O", "8c", 0.2093, 0.7095, 0.9891]], "relaxed_in": "r²SCAN", "starting_structure": "a calculated one from the Materials Project"}, "values": {"binding_energy_from_the_valence_band_top_eV": 343.79, "binding_energy_shift_eV": -2.41, "initial_state_part_eV": -4.75, "screening_part_eV": 2.34, "binding_energy_from_the_valence_band_top_by_site_eV": {"Ca1": 343.88, "Ca2": 343.7}, "binding_energy_shift_by_site_eV": {"Ca1": -2.32, "Ca2": -2.5}, "initial_state_part_by_site_eV": {"Ca1": -4.68, "Ca2": -4.81}, "screening_part_by_site_eV": {"Ca1": 2.36, "Ca2": 2.31}, "counted_from": "the valence band's top", "reference_counted_from": "the Fermi level"}, "ground_state": {"method": "r²SCAN", "program": "our DFT code", "energy_above_hull_meV_per_atom": 7, "magnetic_order": "none"}, "run_times": {"this_property": ["Our DFT code, r²SCAN DFPT permittivity and Born charges with their ground state (68 atoms, 30 k-points, further k-points of its own for the field's response): 2.5 min on 16 vCPUs (AMD EPYC).", "pydefect, image-charge correction: 1 s on 4 vCPUs (Intel Xeon).", "Its runs, timed or not, include those on its reference."]}}